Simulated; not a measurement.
{"formula": "K4Er3ScO8", "space_group": "R-3m", "property": "point defect", "of": {"defect": "Cr on Sc's site"}, "method": {"name": "r²SCAN supercell at one k-point, searched from several starting structures in PBEsol, relaxed in VASP, given its energies by single points in our DFT code, corrected for its size, and set against HSE06's band edges", "program": "VASP 6.6.1 for the supercells' structures, with our DFT code for their energies, our DFT code for the band edges and the permittivity, and pydefect 0.10.1 for the correction", "known_error": "Twenty-nine levels of Ti to Cu, nearly all in tetrahedral semiconductors, were 0.2 eV from measured ones on average, but both in gaps of over 3.5 eV were 0.8 too high; formation energies were 0.5 eV off for Schottky and Frenkel pairs, nearly all in halides, and a like calculation of neutral oxygen vacancies was 0.8 eV off. All those tests but the oxygen vacancies' had VASP's energies for the supercells, and not our DFT code's. The cells weren't relaxed again in our DFT code, which would usually change the energies only slightly. A capture's relaxation and emission peak are more sensitive to that."}, "notes": ["Charges from +3 to −3 were calculated, in a supercell of 64 atoms whose images lie 9.9 Å apart. There, at one mean-value k-point, away from Γ, VASP relaxed 39 defect structures with PBEsol, and then, with r²SCAN, the best at each charge that the defect held. A relaxation stops, often at its first step in the second functional, once it is predicted to gain under 4 meV more in the first or 8 meV in the second, and that gain is counted. One that runs out of steps may have up to 50 meV left. The size correction (after Kumagai and Oba) uses a static permittivity of 8.7 to 18.5 by axis.", "Aligned by the mean electrostatic potential, HSE06's valence-band top lies 0.72 eV below r²SCAN's, and its conduction-band bottom 0.38 eV above r²SCAN's, whose gap is 4.40 eV with the supercell's settings. The 4f electrons of Er are held in the core, so any band edge, level or trapping that they would bring is left out. Unless it is said below, a deep level stays put while those edges move, so its depth changes by that edge's shift.", "The remaining notes are on the crystal's structure and ground state.", "Er is calculated as trivalent, with its 4f electrons held in the core, so their moment and levels are left out. Its PAW file is pslibrary's, regenerated with an added f projector that was set by agreement with VASP.", "The gap in r²SCAN is usually too narrow, but the 4f levels that are left out, above all Pr's and Tb's, can really lie inside a wide gap, and make the real one narrower still."], "caution": "Some of these results are doubtful; see the notes after them.", "values": {"host_band_gap_eV": 5.5, "stable_charges": [3, 2, 1, 0, -1, -2], "transition_levels": [{"charges": "+3/+2", "above_valence_band_eV": 0.58, "below_conduction_band_eV": 4.92}, {"charges": "+2/+1", "above_valence_band_eV": 1.04, "below_conduction_band_eV": 4.46}, {"charges": "+1/0", "above_valence_band_eV": 1.71, "below_conduction_band_eV": 3.78}, {"charges": "0/-1", "above_valence_band_eV": 4.39, "below_conduction_band_eV": 1.11}, {"charges": "-1/-2", "above_valence_band_eV": 5.41, "below_conduction_band_eV": 0.08}], "formation_energy_with_fermi_level_at_valence_band_top_eV": {"+3": -2.66, "+2": -2.07, "+1": -1.03, "0": 0.69, "-1": 5.08, "-2": 10.49}, "formation_energy_with_fermi_level_in_mid_gap_eV": 0.69, "growth_for_these_energies": {"favours_the_defect": "most", "chemical_potentials_from_elements_at_0_K_eV": {"Cr": 0.0, "Sc": -3.5}, "in_equilibrium_with": ["the phases into which the crystal would decompose, in its place", "solid KScO₂ from the Materials Project", "solid KCrO₂ from the Materials Project"]}, "unpaired_electrons": {"+3": 0, "+2": 1, "+1": 2, "0": 3, "-1": 4, "-2": 5}, "capture_of_a_carrier": {"charge_before": 1, "captures": "electron", "zero_phonon_line_eV": 3.78, "relaxation_energy_eV": 1.14, "mean_phonon_energy_meV": 63, "huang_rhys_factor": 18.3, "classical_barrier_to_nonradiative_capture_eV": 1.53, "emission_peak_if_radiative_eV": 2.64, "emission_width_at_300_K_eV": 0.69}}, "structure": {"cell": {"a": 6.724, "c": 18.493}, "sites": [["K", "3a", 0, 0, 0], ["K", "9e", 0.5, 0, 0], ["Er", "9d", 0.5, 0, 0.5], ["Sc", "3b", 0, 0, 0.5], ["O", "6c", 0, 0, 0.2285], ["O", "18h", 0.1617, 0.8383, 0.5607]], "relaxed_in": "r²SCAN", "starting_structure": "a calculated one from the Alexandria database"}, "ground_state": {"method": "r²SCAN", "program": "our DFT code", "energy_above_hull_meV_per_atom": 11, "magnetic_order_without_4f_moments": "none"}, "notes_on_the_results": {"notes": ["The formation energies and levels are from single points in our DFT code with r²SCAN, at the same k-point, on the structures that VASP relaxed: the perfect cell's and the defect's at charges of +3, +2, +1, 0, −1, −2 and −3. The elements' energies are our DFT code's too, as the chemical potentials are. The structures, the spins, the orbitals that decide which states count and the relaxation that follows a capture are VASP's. So are r²SCAN's own gap and band edges above, and the energy by which the perfect crystal traps a carrier, which therefore compares only roughly with the energies here. Our DFT code holds the 4f electrons of Er in the core too, with an f projector that was set by agreement with VASP.", "At a charge of +3, it has 6 O at 1.89 Å, where Sc had 6 O at 2.19 Å. At a charge of +2, with one unpaired electron and 81% of the atoms' spin on one Cr, it has 6 O at 1.85 to 2.12 Å, where Sc had 6 O at 2.19 Å. At a charge of +1, with two unpaired electrons and 91% of the atoms' spin on one Cr, it has 6 O at 1.97 to 2.12 Å, where Sc had 6 O at 2.19 Å. At a charge of 0, with three unpaired electrons and 99% of the atoms' spin on one Cr, it has 6 O at 2.12 Å, where Sc had 6 O at 2.19 Å. At a charge of −1, with four unpaired electrons and 97% of the atoms' spin on one Cr, it has 6 O at 2.13 to 2.39 Å, where Sc had 6 O at 2.19 Å.", "These energies put the crystal 11 meV per atom above its competing phases of other formulas, which is within the functional's error, so it is taken as level with them, which narrows the chemical potentials' range or fixes them.", "At a charge of +1 the defect can capture an electron from the conduction-band bottom, which frees 3.78 eV. The atoms then move, by 1.6 amu^½ Å in mass-weighted distance, and give 1.14 eV to phonons, so the emission peaks at 2.64 eV. Of that relaxation, 0.43 eV is the correction for the cell's size, mostly for the ions' polarisation beyond it. The motion and its forces are only those within the cell. By the forces that set off that motion, the phonons' mean energy is 63 meV, and so the Huang–Rhys factor is 18. That makes the band 0.63 eV wide at half its height in the cold, and 0.69 eV at 300 K. The two states' parabolas cross 1.5 eV up, which is the classical barrier to capture without light. Any error in HSE06's gap passes into these energies. Stiff modes rule the phonons' mean energy, so the Huang–Rhys factor is a lower bound. This isn't the light of a transition within Cr's own d or f shells, which wasn't calculated. The electron is taken from its band's edge, though by this method it first traps itself in this crystal, by 0.35 eV, which would lower the zero-phonon line by as much. In our tests in GaN, this method's emission peaks were 0.15 to 0.9 eV too low.", "At a charge of +3 and +1 at least one starting structure didn't settle, or rearranged the whole cell, and is left out. Where Cr has a partly filled d or f shell, its levels are less sure, since r²SCAN misplaces such a shell. That near the conduction-band bottom, and at so high a charge, (−1/−2) may not lie in the gap at all, given the error of the correction for the cell's size.", "With the Fermi level at the valence-band top, the formation energy is 18.25 eV at a charge of −3. By these runs that charge is never stable, and in a larger cell the defect may not keep it.", "O₂ is taken as no richer than at 1000 K and 1 bar, and all else is at 0 K. With the Fermi level less than 1.04 eV above the valence-band top, or less than 0.42 eV below the conduction-band bottom, its energy is below zero, so it would form until it had pushed the Fermi level back.", "The level (+3/+2) lies inside r²SCAN's own valence band, and would leave the gap if it moved with that edge to HSE06's. The level (−1/−2) lies inside r²SCAN's own conduction band, and would leave the gap if it moved with that edge to HSE06's. By this method, the last hole at a charge of +3 is bound hardly more deeply, if at all, than one that traps itself in the perfect crystal, which gains 0.57 eV with its self-interaction avoided. So it may belong or pass to the host, and that charge may not be stable. By this method, the last electron at a charge of −2 is bound hardly more deeply, if at all, than one that traps itself in the perfect crystal, which gains 0.35 eV with its self-interaction avoided. So it may belong or pass to the host, and that charge may not be stable. Its structure at a charge of −2 isn't described here, and may differ by bonds that are broken or made. Only the nearest neighbours are listed, so longer bonds may be left out. HSE06 often makes so wide a gap too narrow, by a few tenths of an eV or, in the widest, by over 2 eV, so levels may lie further from one edge or both than is given, and one just inside the true gap may be missed. The edges' error also passes into the formation energies of charged states, and of those with a shallow or localised carrier."]}, "run_times": {"this_property": ["Our DFT code, r²SCAN single point (16 atoms, 50 k-points): 3 s on 4 vCPUs (AMD EPYC).", "Our DFT code, HSE06 single point with band energies (16 atoms, 25 k-points, bands at 1 k-point): 52 s on 16 vCPUs (Intel Xeon).", "Our DFT code, r²SCAN single point with band energies (16 atoms, 108 k-points, bands at 4 k-points): 19 s on 4 vCPUs (Intel Xeon).", "Our DFT code, r²SCAN DFPT Γ-point phonons, permittivity and Born charges with their ground state (16 atoms, 50 k-points, 72-point k-mesh for the field's response in a reduced basis): 8.0 min on 16 vCPUs (Intel Xeon).", "pydefect, finite-size charge corrections, 37 runs: 2 to 3 s each on 4 vCPUs, summing to 84 s.", "Our DFT code, r²SCAN single point, 8 runs (64 atoms, 1 k-point): from 8 s (charged cell) to 62 s (spin-polarised, charged cell) on 16 vCPUs (Intel Xeon), summing to 3.3 min.", "Its runs, timed or not, include those on the perfect crystal, and any on an element, but not those behind its hull of competing phases."]}}